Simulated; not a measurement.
{"formula": "HgThV2O8", "space_group": "I-4m2", "property": "effective masses", "method": {"name": "r²SCAN without spin–orbit coupling or phonons, as the bare bands' conductivity masses, averaged over each edge's carriers at 300 K", "program": "The DFT code and BoltzTraP2 26.3.1"}, "notes": ["A carrier's mass is the harmonic mean over directions.", "The distance to the next band is the least at one k-point, among the states within 0.1 eV of the edge.", "In reality an actinide's 5f bands are much changed by spin–orbit coupling and by correlation, which are left out, so the figures for any edge that is made of them are only a rough guide.", "Coordinates of k are in the reciprocal axes of the conventional cell.", "The remaining notes are on the crystal's structure and ground state.", "In our tests on thirteen oxides of pentavalent V, the gap in r²SCAN was from 13% narrower than the measured one to 30% wider, and more often wider."], "caution": "Some of these results are doubtful; see the notes after them.", "structure": {"cell": {"a": 7.234, "c": 6.524}, "sites": [["Hg", "2a", 0, 0, 0], ["Th", "2c", 0, 0.5, 0.25], ["V", "2b", 0, 0, 0.5], ["V", "2d", 0, 0.5, 0.75], ["O", "8i", 0.1883, 0, 0.6576], ["O", "8i", 0.3203, 0, 0.0783]], "relaxed_in": "r²SCAN", "starting_structure": "a calculated one, made by putting other elements into a structure from the Materials Project or the Crystallography Open Database and relaxing it with the learned potential PET-OMat"}, "values": {"electron_mass_mₑ": 1.5, "electron_masses_by_direction_mₑ": {"in the ab plane": 2.1, "along c": 0.99}, "electron_density_of_states_mass_mₑ": 1.5, "effective_density_of_conduction_states_at_300_K_per_cm3": 4.8e+19, "conduction_bottom_at": "Γ", "distance_to_the_next_conduction_band_eV": 0.5, "hole_mass_mₑ": 8.0, "hole_masses_by_direction_mₑ": {"in the ab plane": 7.6, "along c": 9.0}, "hole_density_of_states_mass_mₑ": 14, "effective_density_of_valence_states_at_300_K_per_cm3": 1.4e+21, "valence_top_at": "Γ", "distance_to_the_next_valence_band_eV": 0.03}, "ground_state": {"method": "r²SCAN", "program": "dft", "energy_above_hull_meV_per_atom": 0, "magnetic_order": "none"}, "notes_on_the_results": {"notes": ["With spin–orbit coupling the valence top is at a point near k = (0.17, 0.17, 0), so the holes' masses may differ from these."], "on_the_method": {"known_error": "We have no test on bands as narrow as its holes', whose masses depend strongly on the functional, and whose real carriers often hop as small polarons."}}, "run_times": {"this_property": ["r²SCAN single point with band energies, 3 runs (12 atoms, 4×4×4 k-mesh): from 10 s (bands at 36 k-points) to 18 s (bands at 40 k-points) on 4 vCPUs, summing to 42 s.", "r²SCAN single point with band energies, 3 runs (12 atoms, 4×4×4 k-mesh): from 10 s (bands at 213 k-points) to 15 s (bands at 320 k-points) on 16 vCPUs (AMD EPYC), summing to 35 s.", "BoltzTraP2, band interpolation and Boltzmann transport (12 atoms, 6 bands, 265 irreducible k-points): 6 s on 4 vCPUs (Intel Xeon).", "Together these used 13 vCPU-minutes."]}}